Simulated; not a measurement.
{"formula": "Cs2NaBiCl6", "space_group": "R-3", "property": "relaxed structure and formation energy", "method": {"name": "r²SCAN+rVV10", "program": "dft"}, "notes": ["The values with spin–orbit coupling rest on a further run, with no atom moved. All the others leave it out. In our tests on four compounds of Pb, formation energies lay 0.12 eV per atom below measured enthalpies on average without the coupling, and 0.03 below with it.", "The hull is built from a list of measured and predicted phases of these elements, in the same method. Most of those were relaxed by a learned potential and then loosely by DFT, which in a few left the potential's cell as it was.", "Without spin–orbit coupling, which lowers free atoms of Tl, Pb, Bi and Po, the cohesive energy is too high.", "The formation energy is relative to bcc Cs, bcc Na, rhombohedral Bi and Cl₂ molecules.", "Without spin–orbit coupling, the gap in r²SCAN+rVV10 of a compound of Pb, Bi or Po can be far wider than the real one, as it is in PbTe and Bi₂Te₃.", "With spin–orbit coupling a gap in r²SCAN+rVV10 is usually too narrow, so it needn't be nearer the real one than the gap without."], "structure": {"cell": {"a": 7.629, "c": 18.562}, "sites": [["Cs", "6c", 0, 0, 0.2497], ["Na", "3a", 0, 0, 0], ["Bi", "3b", 0, 0, 0.5], ["Cl", "18f", 0.0008, 0.4783, 0.2501]], "relaxed_in": "r²SCAN+rVV10", "before_relaxation": {"source": "a calculated one from the Open Quantum Materials Database", "space_group": "R-3", "cell": {"a": 7.803, "c": 18.623}, "sites": [["Cs", "6c", 0, 0, 0.2498], ["Na", "3a", 0, 0, 0], ["Bi", "3b", 0, 0, 0.5], ["Cl", "18f", 0.0066, 0.4562, 0.25]]}}, "values": {"formation_energy_eV_per_atom": -1.939, "energy_above_hull_meV_per_atom": 0, "cohesive_energy_eV_per_atom": 3.25, "band_gap_eV": 4.19, "gap_is_direct": false, "least_direct_gap_eV": 4.33, "density_g_per_cm3": 3.78, "volume_Å3_per_atom": 31.19, "magnetic_order": "none", "formation_energy_with_spin_orbit_eV_per_atom": -1.894, "band_gap_with_spin_orbit_eV": 3.21, "least_direct_gap_with_spin_orbit_eV": 3.5, "dimensions_of_bonding": 3, "is_polar": false, "nearest_neighbours_Å": {"Bi–Cl": 2.69, "Na–Cl": 2.7, "Cs–Cl": 3.65}, "neighbours": {"Cs": "12 Cl (3 at 3.65, 6 at 3.80 and 3 at 3.98 Å) [CsCl₁₂ cuboctahedron]", "Na": "6 Cl at 2.70 Å [NaCl₆ octahedron]", "Bi": "6 Cl at 2.69 Å [BiCl₆ octahedron]", "Cl": "1 Bi at 2.69 Å, 1 Na at 2.70 Å and 4 Cs (1 at 3.65, 2 at 3.80 and 1 at 3.98 Å)"}, "lowest_mixture_of_other_formulas": [{"formula": "Cs3Bi2Cl9", "space_group": "Pnma", "share_of_atoms": 0.467, "formation_energy_eV_per_atom": -1.798, "structure_is_from": "the Materials Project"}, {"formula": "Cs3BiCl6", "space_group": "P4_2/m", "share_of_atoms": 0.333, "formation_energy_eV_per_atom": -1.982, "structure_is_from": "our own calculations"}, {"formula": "NaCl", "space_group": "Fm-3m", "share_of_atoms": 0.2, "formation_energy_eV_per_atom": -2.147, "structure_is_from": "the Materials Project"}], "energy_above_that_mixture_meV_per_atom": -10}, "measured": ["Measured at 298 K, in space group Fm-3m: a = 10.843 Å (Majher et al., Chemistry of Materials, 2019; COD 4002957). The relaxed volume is 2.1% smaller. The relaxed crystal is less symmetric than the measured one: its cell's shape differs by strains of up to 0.5%, and its atoms are displaced by up to 0.17 Å.", "The measured optical gap is 3.4 eV, below an exciton's absorption peak at 325 nm, at an unstated temperature, by optical absorption, on a film, for the crystal whose published structure has space group Fm-3m (Tran et al., Inorganic Chemistry, 2024).", "Measured on Cs2NaBiCl6 (Fm-3m): optical gap 3.42 eV (UV-vis absorption).", "Measured on Cs2NaBiCl6 (Fm-3m): optical gap 3.1 eV (powder, diffuse reflectance).", "Measured on Cs2NaBiCl6 (Fm-3m): volume 31.87 Å³/atom (298 K, diffraction)."], "notes_on_the_results": {"notes": ["DFT reaches this structure both by itself and after a learned potential has taken the relaxation's first steps. No distortion of lower symmetry was looked for, except any that an order of spins or orbitals brings, so the crystal may be unstable against one.", "Through its 6 Cl, Na shares corners with 6 Bi. Through its 6 Cl, Bi shares corners with 6 Na. That count leaves out Cs.", "Another structure of this formula, a measured one (COD 4002957) in space group Fm-3m, is level with the crystal, and has nearly the same volume.", "No moments survive from a start with parallel spins.", "The band gap is indirect, from a point near k = (0.49, −0.27, 1.43) to the zone-boundary point k = (0, 0, 1.5). The least direct gap lies at the zone-boundary point k = (0, 0, 1.5). Here k is in the reciprocal axes of the conventional cell."], "on_the_method": {"known_error": "On compounds with a large volume per atom in our tests, it missed measured formation enthalpies by 0.06 eV per atom and volumes by 1.7% on average. Its competing phases and elements may have used any of our builds. Put on one zero, their energies agreed within 0.13 meV per atom in nine of ten, but about one magnetic run in fifty ended in another state."}}, "run_times": {"relaxation_and_ground_state": ["The learned potential PET-MAD, first guess at the structure, which DFT may not use (10 atoms): 16 s on 4 vCPUs (Intel Xeon).", "r²SCAN+rVV10 single point, 4 runs (10 atoms): from 7 s (3×3×3 k-mesh) to 13 s (3×3×3 k-mesh, spin-polarised) on 4 vCPUs (Intel Xeon), summing to 44 s.", "r²SCAN+rVV10 relaxation, 2 runs (10 atoms, 3×3×3 k-mesh): 13 s (5 steps) and 14 s (7 steps) on 4 vCPUs (Intel Xeon).", "r²SCAN+rVV10 single point with band energies, 3 runs (10 atoms, 3×3×3 k-mesh): from 9 s (bands at 15 k-points) to 13 s (bands at 42 k-points) on 4 vCPUs (Intel Xeon), summing to 32 s.", "r²SCAN+rVV10+SOC single point with band energies, 2 runs (10 atoms, 3×3×3 k-mesh): 4 s (with a search for the band edges over many further k-points) and 13 s (bands at 10 k-points) on 16 vCPUs.", "Together these used 12 vCPU-minutes."]}}